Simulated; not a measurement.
{"formula": "PtCu2Sn8", "space_group": "C2/m", "property": "optical response and colour of a metal", "method": {"name": "r²SCAN", "program": "dft", "known_error": "In our tests on 21 metals, its reflectance near 633 nm missed the measured one by 4 percentage points in the median, but by 19 to 28 in copper, TiN and AuAl₂, and in an earlier test by 38 in VN."}, "notes": ["The spectrum is that of independent particles, without local fields or spin–orbit coupling. The free electrons' damping isn't calculated, but taken as 0.1 eV. The transitions between bands are smeared by 0.1 eV, and their lifetimes, which would smooth peaks and dips, are left out.", "A reflectance is a flat surface's at normal incidence, and the colour is that of its mirror reflection in daylight. They and ε are means over polarisations. The film is free-standing and has that mean ε, and the sunlight is AM1.5G. The sphere is far smaller than the wavelength, and a value for a range is a mean over photon energy.", "The lowest plasmon is taken as the first energy at which ε₁ rises through zero with an ε₂ under 2, or under 5 if that zero is sharp. The strongest peak of energy loss can lie far higher. Over 8 eV ε₁ often grazes zero, so the plasmon can be many eV wide, and another zero could have counted. Its energy hasn't been tested against measurement.", "The remaining notes are on the crystal's structure and ground state.", "r²SCAN puts grey tin, the reference for Sn, about 0.1 eV per atom too far below white tin, the metal (against the real difference in Mehl et al., arXiv:2010.07168). So a metal's formation energy can be about 0.1 eV too high for each Sn atom, as our fit to measured intermetallics also finds, with a wide scatter. That changes its energy above the hull only where elemental Sn is a competing phase."], "structure": {"cell": {"a": 10.209, "b": 8.325, "c": 6.386, "beta": 100.37}, "sites": [["Pt", "2a", 0, 0, 0], ["Cu", "4i", 0.1116, 0, 0.4419], ["Sn", "4i", 0.2637, 0, 0.1404], ["Sn", "4i", 0.3374, 0, 0.7014], ["Sn", "8j", 0.0478, 0.2393, 0.7384]], "relaxed_in": "r²SCAN", "starting_structure": "a calculated one from the Alexandria database"}, "values": {"unscreened_plasma_energy_of_free_electrons_eV": 4.16, "least_unscreened_plasma_energy_over_polarisations_eV": 3.81, "polarisation_of_plasmon_and_onset": "in the direction in which the crystal conducts best", "lowest_plasmon_eV": 13.56, "interband_onset_eV": null, "reflectance_percent": {"450 nm": 66, "550 nm": 68, "633 nm": 69, "650 nm": 69}, "permittivity_at_633_nm": {"ε1": -14, "ε2": 29}, "interband_ε2": {"0.5 eV": 90, "0.75 eV": 74, "1 eV": 65, "1.25 eV": 51, "1.5 eV": 44, "2 eV": 27, "3 eV": 13, "5 eV": 5.5}, "plasmonic_quality_−ε1/ε2_at_633_nm": 0.48, "colour_CIELAB": {"L*": 86, "a*": 0, "b*": 1, "C*": 1}, "sunlight_absorbed_by_an_opaque_piece_percent": 30, "daylight_through_a_10_nm_film_percent": 16, "width_of_hyperbolic_range_eV": 0.0, "absorption_of_a_small_sphere_in_water_um2_per_um3": {"400 to 700 nm": 12, "700 to 1350 nm": 3.0}, "mean_interband_ε2_from_800_to_2500_nm": 63}, "ground_state": {"method": "r²SCAN", "program": "dft", "energy_above_hull_meV_per_atom": 123, "magnetic_order": "none"}, "notes_on_the_results": {"notes": ["The free electrons' plasma energy is 4.16 eV (4.8 at 27° from a, 3.9 at 38° from c and 3.8 along b). The plasmon is given for light polarised in the direction in which the crystal conducts best. With the transitions between bands, the lowest plasmon lies at 13.56 eV, where that polarisation's ε₁ rises through zero and ε₂, with the free electrons' part, is 0.53.", "For light polarised in the direction in which the crystal conducts best, the ε₂ of the transitions between bands is already over 1 at 0.3 eV, the lowest energy that is looked at, so no onset is given. A clear window, in which it stays under 1 just above the plasmon, is looked for only where the plasmon lies under 5 eV.", "At 633 nm, depending on the polarisation, the reflectance runs from 66 to 71%, a contrast of 5 points.", "The absorption of a small sphere of it in water has no strong, clear peak between 0.5 and 5 eV, but rises to 87 μm² per μm³ by 5 eV. The sphere's plasmon needs ε₁ near −3.5 and a small ε₂.", "From 0.51 eV to 1.00 eV, ε₁ is negative for one polarisation and positive for another. But to count as hyperbolic it has to be larger in size than ε₂ in both, and no such range is 0.05 eV wide. Within that stretch it comes nearest at 0.70 eV, where ε is −27 + 79i at 6° from a and 21 + 74i nearly perpendicular to the ab plane."]}, "run_times": {"this_property": ["r²SCAN single point with independent-particle optics (11 atoms, 256 k-points, 128-point k-mesh for the optics, 166 bands, k·p interpolation between the k-points): 61 s on 16 vCPUs (Intel Xeon)."]}}